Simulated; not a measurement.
{"formula": "CaSn2Bi2", "space_group": "R-3m", "property": "relaxed structure and formation energy", "method": {"name": "r²SCAN+rVV10", "program": "our DFT code"}, "notes": ["A learned potential took the relaxation's first steps, and DFT finished it. No distortion of lower symmetry was looked for, except any that an order of spins or orbitals brings, so the crystal may be unstable against one.", "The hull is built from a list of measured and predicted phases of these elements, in the same method. Most of those were relaxed by a learned potential and then loosely by DFT, which in a few left the potential's cell as it was.", "Without spin–orbit coupling, which lowers free atoms of Tl, Pb, Bi and Po, the cohesive energy is too high.", "The states at the Fermi level are averaged over about 0.1 eV.", "The formation energy is relative to fcc Ca, grey Sn and rhombohedral Bi.", "Our list of phases has no other structure of this formula, so none was compared."], "values": {"formation_energy_eV_per_atom": -0.329, "energy_above_hull_meV_per_atom": 56, "cohesive_energy_eV_per_atom": 3.18, "band_gap_eV": 0.0, "states_at_fermi_level_per_eV_per_atom": 0.07, "unenhanced_sommerfeld_coefficient_mJ_per_K2_per_mol_of_atoms": 0.16, "density_g_per_cm3": 7.23, "volume_Å3_per_atom": 31.94, "magnetic_order": "none", "formation_energy_with_spin_orbit_eV_per_atom": -0.313, "band_gap_with_spin_orbit_eV": 0.0, "states_at_fermi_level_with_spin_orbit_per_eV_per_atom": null, "dimensions_of_bonding": 3, "is_polar": false, "nearest_neighbours_Å": {"Sn–Bi": 3.03, "Ca–Bi": 3.26}, "neighbours": {"Ca": "6 Bi at 3.26 Å [octahedron]", "Sn": "3 Bi at 3.03 Å and 3 Sn at 3.30 Å", "Bi": "3 Sn at 3.03 Å and 3 Ca at 3.26 Å"}, "lowest_mixture_of_other_formulas": [{"formula": "CaBi2", "space_group": "Cmcm", "share_of_atoms": 0.6, "formation_energy_eV_per_atom": -0.641, "structure_is_from": "the Materials Project"}, {"formula": "Sn", "share_of_atoms": 0.4}], "energy_above_that_mixture_meV_per_atom": 56}, "structure": {"cell": {"a": 4.515, "c": 27.139}, "sites": [["Ca", "3a", 0, 0, 0], ["Sn", "6c", 0, 0, 0.2039], ["Bi", "6c", 0, 0, 0.4058]], "relaxed_in": "r²SCAN+rVV10", "before_relaxation": {"source": "a calculated one from the Alexandria database", "space_group": "R-3m", "cell": {"a": 4.591, "c": 27.291}, "sites": [["Ca", "3a", 0, 0, 0], ["Sn", "6c", 0, 0, 0.2043], ["Bi", "6c", 0, 0, 0.4052]]}}, "notes_on_the_results": {"notes": ["The values with spin–orbit coupling rest on a further run, with no atom moved. All the others leave it out. In our tests on six compounds, our DFT code and VASP differed by 0.01 eV per atom on average in the coupling's effect on the formation energy. Its states at the Fermi level have no value with spin–orbit coupling, since the further runs, on their own k-points, don't agree well enough with the ground state.", "No moments survive from a start with parallel spins.", "It has no gap, as the valence and conduction bands overlap, by at least 0.27 eV.", "With spin–orbit coupling it has no gap, as the valence and conduction bands overlap by at least 0.14 eV. Without it there is none, as they overlap by at least 0.27 eV. The two overlaps come from different k-points, so a change in them needn't all be the coupling's."], "on_the_method": {"known_error": "On compounds with a large volume per atom in our tests, it missed measured formation enthalpies by 0.06 eV per atom and volumes by 1.7% on average. Its competing phases and elements may have used any of our builds. Put on one zero, their energies agreed within 0.13 meV per atom in nine of ten, but about one magnetic run in fifty ended in another state."}}, "run_times": {"relaxation_and_ground_state": ["The learned potential PET-MAD, first guess at the structure, which DFT may not use (5 atoms): 12 s on 4 vCPUs (AMD EPYC).", "Our DFT code, r²SCAN+rVV10 single point, 3 runs (5 atoms): from 5 s (50 k-points, spin-polarised) to 16 s (256 k-points, spin-polarised, light settings) on 4 vCPUs, summing to 26 s.", "Our DFT code, r²SCAN+rVV10 relaxation (5 atoms, 256 k-points, 6 steps): 28 s on 4 vCPUs (Intel Xeon).", "Our DFT code, r²SCAN+rVV10 relaxation (5 atoms, 722 k-points, 6 steps): 9 s on 16 vCPUs (AMD EPYC).", "Our DFT code, r²SCAN+rVV10 single point with band energies, 2 runs (5 atoms, 338 k-points): 5 s (bands at 156 k-points) and 8 s (bands at 584 k-points) on 16 vCPUs (AMD EPYC).", "Our DFT code, r²SCAN+rVV10 single point with band energies, 2 runs (5 atoms, 338 k-points): 8 s (bands at 31 k-points) and 17 s (bands at 36 k-points) on 4 vCPUs.", "Our DFT code, r²SCAN+rVV10 single point with density of states (5 atoms, 196 k-points, 1,568-point k-mesh for the density of states): 15 s on 4 vCPUs (Intel Xeon).", "Our DFT code, r²SCAN+rVV10+SOC single point with density of states (5 atoms, 196 k-points, 1,568-point k-mesh for the density of states): 20 s on 16 vCPUs (Intel Xeon).", "Our DFT code, r²SCAN+rVV10+SOC single point with band energies (5 atoms, 196 k-points, bands at 12 k-points): 7 s on 16 vCPUs (AMD EPYC).", "Together these used 20 vCPU-minutes."]}}